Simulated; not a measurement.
{"formula": "SrMgRh2Ge2", "space_group": "P4mm", "property": "relaxed structure and formation energy", "method": {"name": "r²SCAN", "program": "dft", "known_error": "On alloys and other crystals with few anions or none in our tests, it missed measured formation enthalpies by 0.05 eV per atom and volumes by 1.5% on average. Its competing phases and elements may have used any of our builds. Put on one zero, their energies agreed within 0.13 meV per atom in nine of ten, but about one magnetic run in fifty ended in another state."}, "notes": ["A learned potential took the relaxation's first steps, and DFT finished it. No distortion of lower symmetry was looked for, except any that an order of spins or orbitals brings, so the crystal may be unstable against one.", "The hull is built from a list of measured and predicted phases of these elements, in the same method. Most of those were relaxed by a learned potential and then loosely by DFT, which in a few left the potential's cell as it was.", "In our tests the cohesive energies of 22 transition metals missed by 0.4 eV per atom on average, and a compound carries its elements' errors in proportion.", "The states at the Fermi level are averaged over about 0.1 eV.", "A label such as Ge1 counts that element's sites, in the structure's order.", "The formation energy is relative to fcc Sr (ferromagnetic in r²SCAN, unlike the real metal; the moments lower that metal by about 8 meV per Sr atom), hcp Mg, fcc Rh and diamond Ge.", "Our list of phases has no other structure of this formula, so none was compared."], "structure": {"cell": {"a": 4.097, "c": 7.362}, "sites": [["Sr", "1a", 0, 0, 0], ["Mg", "1b", 0.5, 0.5, 0.3656], ["Rh", "2c", 0.5, 0, 0.6319], ["Ge", "1a", 0, 0, 0.4391], ["Ge", "1b", 0.5, 0.5, 0.8169]], "relaxed_in": "r²SCAN", "before_relaxation": {"source": "a calculated one from the Open Quantum Materials Database", "space_group": "P4mm", "cell": {"a": 4.132, "c": 7.388}, "sites": [["Sr", "1a", 0, 0, 0], ["Mg", "1b", 0.5, 0.5, 0.3659], ["Rh", "2c", 0.5, 0, 0.6327], ["Ge", "1a", 0, 0, 0.4378], ["Ge", "1b", 0.5, 0.5, 0.82]]}}, "values": {"formation_energy_eV_per_atom": -0.66, "energy_above_hull_meV_per_atom": 87, "cohesive_energy_eV_per_atom": 4.35, "band_gap_eV": 0.0, "states_at_fermi_level_per_eV_per_atom": 0.38, "unenhanced_sommerfeld_coefficient_mJ_per_K2_per_mol_of_atoms": 0.9, "density_g_per_cm3": 6.22, "volume_Å3_per_atom": 20.6, "magnetic_order": "none", "dimensions_of_bonding": 3, "is_polar": true, "nearest_neighbours_Å": {"Rh–Ge": 2.46, "Mg–Rh": 2.84, "Sr–Ge": 3.2}, "neighbours": {"Sr": "5 Ge (4 at 3.20 and 1 at 3.23 Å), 4 Rh at 3.40 Å and 4 Mg at 3.95 Å", "Mg": "4 Rh at 2.84 Å, 4 Ge at 2.95 Å and 4 Sr at 3.95 Å [1 more Ge at 3.32 Å]", "Rh": "4 Ge (2 at 2.46 and 2 at 2.49 Å), 2 Mg at 2.84 Å, 4 Rh at 2.90 Å and 2 Sr at 3.40 Å", "Ge1": "4 Rh at 2.49 Å, 4 Mg at 2.95 Å and 1 Sr at 3.23 Å", "Ge2": "4 Rh at 2.46 Å and 4 Sr at 3.20 Å"}, "lowest_mixture_of_other_formulas": [{"formula": "SrRh2Ge2", "space_group": "I4/mmm", "share_of_atoms": 0.53, "formation_energy_eV_per_atom": -0.85, "structure_is_from": "the Materials Project"}, {"formula": "Mg2Rh3Ge", "space_group": "P-3m1", "share_of_atoms": 0.182, "formation_energy_eV_per_atom": -0.659, "structure_is_from": "OQMD"}, {"formula": "SrMgGe", "space_group": "P4/nmm", "share_of_atoms": 0.182, "formation_energy_eV_per_atom": -0.64, "structure_is_by_analogy": true}, {"formula": "Mg3Rh2Ge2", "space_group": "Pbcm", "share_of_atoms": 0.106, "formation_energy_eV_per_atom": -0.564, "structure_is_by_analogy": true}], "energy_above_that_mixture_meV_per_atom": 87}, "notes_on_the_results": {"notes": ["No lower state came from starting with parallel or opposed spins."]}, "run_times": {"relaxation_and_ground_state": ["The learned potential PET-MAD, first guess at the structure, which DFT may not use (6 atoms): 11 s on 4 vCPUs (Intel Xeon).", "r²SCAN single point, 11 runs: from 8 s (6 atoms, 294 k-points, light settings) to 22 s (6 atoms, 294 k-points, spin-polarised, light settings) on 4 vCPUs (AMD EPYC), summing to 2.8 min.", "r²SCAN single point (12 atoms, 144 k-points, spin-polarised, light settings): 15 s on 16 vCPUs (AMD EPYC).", "r²SCAN relaxation (6 atoms, 300 k-points, 6 steps): 19 s on 4 vCPUs (AMD EPYC).", "r²SCAN single point with band energies (6 atoms, 384 k-points, bands at 160 k-points): 20 s on 4 vCPUs (AMD EPYC).", "Together these used 19 vCPU-minutes."]}}